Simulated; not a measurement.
{"property": "capture of carriers at a defect's level", "host": "α-Al₂O₃", "formula": "Al2O3", "space_group": "R-3c", "defect": "La on a site of Al next to La on a site of Al", "symbol": "La_Al–La_Al", "level": "(+1/0)", "series": ["Capture at the levels of La_Al–La_Al in α-Al₂O₃", "Capture at the (+1/0) level of La_Al in α-Al₂O₃, alone and with a neighbouring defect"], "method": "Every value is calculated by DFT, and not measured, in our plane-wave PAW DFT code. Each is under its method's name: the screened hybrid HSE06; DD-r²SCAN, which is r²SCAN with a share of 1/ε∞ = 0.322 of unscreened exact exchange; the middle-range hybrid HISS; or plain r²SCAN, whose gap is too narrow. The cell has 190 sites, on r²SCAN's lattice, with one mean-value k-point and smooth cutoffs centred on 510 eV (HSE06 and HISS) and 540 eV (DD-r²SCAN and r²SCAN). Each charge's start came from a search of many sites, shapes and spins in r²SCAN and HSE06, on an earlier build. HSE06 relaxed those starts. To find two states that a downhill path joins, one charge's structure is then given the other charge and relaxed. Each method relaxed both states at those spins, and followed each along the line through the minima, with closed shells kept unpolarised. Lower electronic states were searched for at both minima's structures, and not at the other points. The points take a looser SCF tolerance than the default, which moved a test's energy by under 0.2 meV. Where the carrier leaves its orbital on the defect, the difference of the two curves is extended as a straight line. Levels have Kumagai and Oba's correction (Phys. Rev. B 89, 195205), and count from that method's own band edges. The ions beyond the cell are added, as a second vibration that a point charge displaces, to the relaxation energies, Huang–Rhys factors, light, barriers and cross-sections. Cross-sections follow Alkauskas, Yan and Van de Walle (Phys. Rev. B 90, 075202), on each method's anharmonic curves. All take HSE06's electron–phonon coupling with the bands within 26 meV of the edge, uncorrected for the cell's charge, and a point charge's Sommerfeld factor at HSE06's harmonic mean mass. That analysis is by our own code. There is no spin–orbit coupling, dispersion term, vibrational entropy or narrowing of the gap by vibrations.", "lab_check": {"result": "This kind missed most of the marks that were set before it was compared with measurements. Only its levels passed. The figures are HSE06's, mostly for Si, Ge and GaN, and no gate oxide or silicon nitride was checked.", "levels": "Passed in HSE06 and DD-r²SCAN, and missed in the other two. 55 of 57 were found, and missed by 0.13 eV on average (10% of the gap), and by up to 0.67. DD-r²SCAN's missed by 0.13, HISS's by 0.18 and r²SCAN's by 0.28. Differences within a host missed by 0.14 eV, which is 90% of their mean size, though those over 0.2 eV had the right sign in 93% of pairs. The only three in oxides (Ga₂O₃ and ZnO) were all about 0.4 eV too shallow (34 to 71% of their depth). HSE06's gaps of GaN and AlN are 8% too narrow, and the other hybrids' 5 to 16% too wide. Oxides' gaps may be further off.", "relaxation_energies": "Missed. 20 were too large by 0.17 eV on average (53% of the measured mean), as an offset and not a factor, and the other hybrids' were larger still. In GaN about 0.07 eV of that comes from how the measured ones are defined. Changes within a host were good to 28%, and those over 0.1 eV had the right sign in 96% of pairs. Ten phonon energies were 37% too low, largely as they leave out the ions beyond the cell.", "light": "Missed. All 16 energies were too low, by 0.45 eV on average (17%; DD-r²SCAN's missed by 12% and HISS's by 11%) and by up to 1.3 in ZnO, though changes over 0.2 eV within a host all had the right sign. Ten widths in GaN were within 11% on average, but their order was unreliable.", "cross_sections": "Missed badly. 30 of 44 got a value. The 16 that release under three times their relaxation energy were off by a median factor of 10, and by up to 10⁵. The other 14 were off by a median factor of about 6,000, and by up to 10¹⁰ or more, nearly all too low, as were all 7 at attractive centres.", "barriers": "Missed. The cross-sections' own had a value for only 11, which missed by 0.02 eV on average, or as much as their size. Of the 16 classical barriers on the curves, 8 were under 0.1 eV, and the rest were 0.12 to 2.3 eV. So a high barrier or a small cross-section here doesn't show that the real capture is slow."}, "known_error": "A random sample, of 69 levels of 25 defects, was repeated in HSE06 in a cell about twice as large, at one k-point. In gaps over 2 eV the levels moved by 0.3% of the gap on average, the relaxation energies by 1.5% of their mean and the barriers by 5% of theirs. In narrower gaps those were 1.3%, 7% and 27%, the last mostly in a few cases. Cross-sections typically moved under twofold, but at worst by over 10⁵ (in Ge). By the later, fuller set of those repeats, about one in nine distances between the minima, and one in seven Huang–Rhys factors, moved by 10% or more. Searching 26 crossings in all coordinates changed their barriers by about 20% of their mean, and lowered 5 by over 0.1 eV. In a small cell, VASP's HSE06 repeated 172 sums of the two relaxation energies to 0.3% of their mean in the wider gaps, and to 0.5% in the narrower. In one more it ended in another electronic state, and was 55% higher. A barrier that rests on an extended curve is rough. Searching 61 defects again, with three times the random moves, found a lower state at 7 of their 183 stable charges (4%).", "definitions": "Q is the mass-weighted distance along the straight line from the higher charge's minimum (x = 0) to the lower's (x = 1). A charge's relaxation energy is its energy at the other's structure above its own minimum. Its phonon energy is from the cell's curvature along Q about that minimum, and its Huang–Rhys factor counts the phonons in its relaxation. A barrier on the curves is the least classical energy at which the two states meet, with the carrier at its band's edge. Tunnelling or a crossing off the line can make a real activation energy far lower, and a repulsive centre's field adds to it. Marcus's is (released − λ)²/4λ, for the mean relaxation energy λ, where the two are within twofold. A capture is inverted if it releases more than the final charge's relaxation energy. Light's energies are vertical ones, between the level and that band's edge. They're given where they lie in the gap and both charges keep the carrier on the defect, and don't show that it glows. A width is at half height, for a Gaussian. It takes one vibration along the line for all those in the cell, and so is narrower than they would give wherever soft and stiff ones both take part. A cross-section is for direct capture by many phonons alone, into one final structure, and is the coefficient over √(3kT/m), with the density-of-states mass. It leaves out capture through excited or hydrogen-like states, other vibrations, Auger capture and light, so a real one can be far larger. The carrier is taken to be in its band, though many oxides trap holes by themselves. A host's atom between the sites, with an empty site beside it, has sometimes just swung aside by about 1 Å, with its bonds whole. A small v is a vacancy.", "notes_with_values_in_HSE06_unless_they_name_another_method": ["Some of these results are doubtful; see the notes after them."], "band_gap_eV": {"HSE06": 8.11, "DD-r²SCAN": 10.15, "HISS": 9.45, "r²SCAN": 7.15}, "level_above_valence_band_eV": {"HSE06": 1.07, "DD-r²SCAN": 2.0, "HISS": 1.47, "r²SCAN": 0.56}, "distance_between_the_minima_u½Å": {"HSE06": 2.14, "DD-r²SCAN": 2.24, "HISS": 2.26, "r²SCAN": 1.37}, "longest_move_of_an_atom_Å": {"HSE06": 0.15, "DD-r²SCAN": 0.17, "HISS": 0.17, "r²SCAN": 0.07}, "part_of_each_relaxation_energy_from_ions_beyond_the_cell_eV": 0.39, "states": [{"charge": 1, "net_spin_μB": 1, "structure_in_HSE06": "One La lies 0.55 Å from a 6-fold site of Al, with 10 O at 2.15 to 3.01 Å. One La lies 0.67 Å from a 6-fold site of Al, with 10 O at 2.11 to 3.05 Å. Those two atoms are 3.53 Å apart.", "relaxation_energy_eV": {"HSE06": 0.94, "DD-r²SCAN": 1.25, "HISS": 1.22, "r²SCAN": 0.65}, "phonon_energy_meV": {"HSE06": 36, "DD-r²SCAN": 41, "HISS": 40, "r²SCAN": 34}, "Huang_Rhys_factor": {"HSE06": 19.0, "DD-r²SCAN": 24.0, "HISS": 24.0, "r²SCAN": 11.0}}, {"charge": 0, "net_spin_μB": 0, "structure_in_HSE06": "One La lies 0.54 Å from a 6-fold site of Al, with 10 O at 2.14 to 3.04 Å. One La lies 0.56 Å from a 6-fold site of Al, with 10 O at 2.13 to 3.04 Å. Those two atoms are 3.52 Å apart.", "relaxation_energy_eV": {"HSE06": 1.47, "DD-r²SCAN": 1.73, "HISS": 1.75, "r²SCAN": 0.8}, "phonon_energy_meV": {"HSE06": 45, "DD-r²SCAN": 48, "HISS": 48, "r²SCAN": 43}, "Huang_Rhys_factor": {"HSE06": 28.0, "DD-r²SCAN": 31.0, "HISS": 32.0, "r²SCAN": 13.0}}], "electron_capture": {"reaction": "La_Al–La_Al(+1) + e⁻ → La_Al–La_Al(0)", "centre": "attractive", "energy_released_eV": {"HSE06": 7.05, "DD-r²SCAN": 8.14, "HISS": 7.98, "r²SCAN": 6.59}, "barrier_on_the_curves_eV": {"HSE06": "over 2.5", "DD-r²SCAN": "over 2.5", "HISS": "over 2.5", "r²SCAN": "over 2.5"}, "Marcus's_barrier_eV": {"HSE06": "over 2.5", "DD-r²SCAN": "over 2.5", "HISS": "over 2.5", "r²SCAN": "over 2.5"}, "emitted_light_eV": {"HSE06": 5.58, "DD-r²SCAN": 6.41, "HISS": 6.23, "r²SCAN": 5.78}, "its_width_at_0_K_eV": {"HSE06": 0.75, "DD-r²SCAN": 0.79, "HISS": 0.8, "r²SCAN": 0.6}, "absorbed_light_that_frees_the_carrier_eV": {"HSE06": 7.99, "DD-r²SCAN": 9.39, "HISS": 9.2}, "doubts_on_the_cross_section": "In HSE06 the capture releases over three times its relaxation energy, where one vibration gives far too little, and other routes usually take over. An attractive centre often captures much faster through its hydrogen-like states.", "direct_multiphonon_cross_section_at_300_K_cm²": {"HSE06": "under 1e-24", "DD-r²SCAN": "under 1e-24", "HISS": "under 1e-24", "r²SCAN": "under 1e-24"}, "in_HSE06": {"coupling_eV_per_u½Å": 0.0046, "coupling_taken_at": "La_Al–La_Al(0)", "Sommerfeld_factor_at_300_K": 10.0}}, "hole_capture": {"reaction": "La_Al–La_Al(0) + h⁺ → La_Al–La_Al(+1)", "centre": "neutral", "energy_released_eV": {"HSE06": 1.07, "DD-r²SCAN": 2.0, "HISS": 1.47, "r²SCAN": 0.56}, "barrier_rests_on_an_extended_curve_in": "HSE06, DD-r²SCAN and HISS", "barrier_on_the_curves_eV": {"HSE06": 0.01, "HISS": 0.02, "r²SCAN": 0.0}, "Marcus's_barrier_eV": {"HSE06": 0.0, "DD-r²SCAN": 0.04, "HISS": 0.0, "r²SCAN": 0.01}, "emitted_light_eV": {"HSE06": 0.13, "DD-r²SCAN": 0.76, "HISS": 0.25}, "its_width_at_0_K_eV": {"DD-r²SCAN": 0.57}, "absorbed_light_that_frees_the_carrier_eV": {"HSE06": 2.53, "DD-r²SCAN": 3.74, "HISS": 3.22, "r²SCAN": 1.37}, "direct_multiphonon_cross_section_at_300_K_cm²": {"HSE06": 5.1e-15, "DD-r²SCAN": 2.1e-16, "HISS": 4e-15, "r²SCAN": 2.5e-15}, "its_range_among_the_hybrids_in_decades": 1.4, "in_HSE06": {"coupling_eV_per_u½Å": 0.02, "coupling_taken_at": "La_Al–La_Al(+1)", "Sommerfeld_factor_at_300_K": 1.0, "coefficient_at_300_K_cm³_per_s": 4.1e-08, "cross_section_cm²": {"150 K": 7.3e-15, "450 K": 4.1e-15}, "its_activation_energy_near_300_K_eV": -0.01}}, "agreement_between_methods": {"the_level_lies": {"in the gap's lower half": "HSE06, DD-r²SCAN, HISS and r²SCAN"}, "the_lower_barrier_on_the_curves_is": {"the hole's": "HSE06, DD-r²SCAN, HISS and r²SCAN"}, "the_electron's_capture_is": {"inverted": "HSE06, DD-r²SCAN, HISS and r²SCAN"}, "the_hole's_capture_is": {"inverted": "HSE06, DD-r²SCAN and HISS", "not inverted": "r²SCAN"}, "range_of_λ_among_the_hybrids_as_percent_of_its_mean": 21}, "atoms_in_HSE06": {"orbital_that_takes_the_carrier": "By Löwdin's projections at x = 0.5 and one k-point, which can make like atoms differ, it has 35% on O8 (mostly p), 32% on O6 (mostly p) and 6% on La1 (mostly p), and 5% on the half of the atoms that is furthest from the defect.", "bonds_and_near_distances_that_change_most_Å_from_+1_to_0": ["O6–O8 2.16 → 2.39", "O8–Al1 1.965 → 1.804", "O9–La2 2.712 → 2.833", "O8–La2 2.639 → 2.535", "O10–La2 2.748 → 2.847", "Al2–O6 1.876 → 1.794", "Al3–O11 1.899 → 1.977"], "columns": "atom | place at x = 0, in Å from the defect's middle | move to x = 1, in Å | moments at x = 0 and 1, in μB | Bader charges likewise", "nearest_atoms": ["La1 | 1.16 0.68 -1.15 | 0.06 0.01 0.01 | 0.04 0.00 | 2.12 2.10", "La2 | -1.16 -0.68 1.15 | -0.03 0.02 -0.11 | 0.00 0.00 | 2.10 2.10", "O1 | -2.28 -2.46 1.34 | 0.00 0.00 -0.01 | 0.00 0.00 | -1.62 -1.63", "O2 | 2.43 -1.02 -0.84 | 0.01 -0.04 0.00 | 0.01 0.00 | -1.62 -1.64", "O3 | 2.20 2.53 -0.82 | 0.02 0.04 0.01 | 0.00 0.00 | -1.63 -1.63", "O4 | -2.12 1.23 1.39 | -0.01 0.01 0.00 | 0.00 0.00 | -1.63 -1.64", "O5 | 1.00 -0.73 1.24 | -0.02 -0.01 0.01 | 0.00 0.00 | -1.62 -1.63", "O6 | -1.03 0.64 -0.86 | 0.12 0.09 -0.03 | 0.36 0.00 | -1.28 -1.55", "O7 | 2.77 0.66 -3.06 | 0.02 -0.01 -0.02 | 0.01 0.00 | -1.67 -1.68", "O8 | -2.71 -0.70 -0.98 | -0.04 -0.09 0.03 | 0.46 0.00 | -1.29 -1.67", "O9 | -0.39 -2.08 3.34 | -0.01 -0.01 0.01 | 0.00 0.00 | -1.70 -1.71", "O10 | -0.24 0.69 3.35 | 0.00 0.00 0.01 | 0.00 0.00 | -1.71 -1.71", "Al1 | -3.60 -2.15 0.01 | 0.01 0.03 -0.07 | 0.01 0.00 | 2.59 2.59", "Al2 | -1.29 2.27 0.03 | 0.03 -0.02 -0.04 | 0.01 0.00 | 2.59 2.59", "Al3 | -3.55 0.79 -1.74 | 0.03 -0.08 0.06 | 0.01 0.00 | 2.59 2.59", "O11 | -4.24 2.01 -3.02 | -0.01 -0.02 0.01 | 0.00 0.00 | -1.73 -1.72"]}, "curves_in_HSE06": {"columns": "x | Q in u½Å | the cell's energy in eV above its own minimum, of La_Al–La_Al(+1) | of La_Al–La_Al(0). Brackets mark a point that the curve leaves out, as one charge's electrons are changing their state there or before it, and a dash one that wasn't obtained.", "points": ["-1.74 | -3.71 | 2.618 | 8.108", "-1.31 | -2.79 | 1.416 | 5.713", "-0.88 | -1.88 | 0.617 | 3.785", "-0.46 | -0.98 | 0.161 | 2.279", "0.00 | 0.00 | 0.000 | 1.071", "0.25 | 0.53 | 0.042 | 0.605", "0.50 | 1.07 | 0.160 | 0.271", "0.75 | 1.60 | 0.334 | 0.068", "1.00 | 2.14 | 0.546 | 0.000", "1.36 | 2.90 | (0.905) | 0.144", "1.73 | 3.70 | (1.426) | 0.609", "2.10 | 4.49 | – | 1.412", "2.48 | 5.29 | – | 2.616"]}, "host_crystal": {"primitive_cell_Å": ["-4.7596 0.0000 0.0000", "2.3798 -4.1219 0.0000", "-2.3798 1.3740 4.3321"], "supercell_matrix": [[-2, -3, -1], [0, 2, -1], [3, 0, -1]], "nearest_image_Å": 12.7, "means_over_directions_in_r²SCAN": {"optical_permittivity": 3.1, "static_permittivity": 10.1, "mean_longitudinal_optical_phonon_meV": 108}, "masses_of_one_band_and_valley_in_HSE06": {"electron": {"density_of_states": 0.38, "harmonic_mean": 0.38}, "hole": {"density_of_states": 2.1, "harmonic_mean": 0.9}}}, "notes_on_the_results": {"notes_with_values_in_HSE06_unless_they_name_another_method": ["This La_Al–La_Al(+1) lies 0.05 eV above the lowest that was found at that charge. The level between the two charges' lowest states is at 1.11 eV from the valence band's edge."]}, "run_times": ["HSE06 relaxation and search for lower electronic states in our DFT code, 3 runs (190 atoms): 18 to 23 s each on one H100.", "HSE06 in our DFT code: both charges' relaxations, the points of both curves, and the searches for lower electronic states (190 atoms): 145 s on one H100.", "HSE06 relaxation of the perfect supercell, and band edges in the primitive cell, in our DFT code (190 atoms): 22 s on one H200.", "HSE06 electron–phonon couplings with the band edges in our DFT code (190 atoms): 115 s on one H100.", "DD-r²SCAN in our DFT code: both charges' relaxations, the points of both curves, and the searches for lower electronic states (190 atoms): 220 s on one H100.", "DD-r²SCAN relaxation of the perfect supercell, and band edges in the primitive cell, in our DFT code (190 atoms): 14 s on one H200.", "HISS in our DFT code: both charges' relaxations, the points of both curves, and the searches for lower electronic states (190 atoms): 257 s on one H100.", "HISS relaxation of the perfect supercell, and band edges in the primitive cell, in our DFT code (190 atoms): 28 s on one H200.", "r²SCAN in our DFT code: both charges' relaxations, the points of both curves, and the searches for lower electronic states (190 atoms): 524 s on 32 vCPUs (Intel Xeon 6975P-C).", "r²SCAN relaxation of the perfect supercell, and band edges in the primitive cell, in our DFT code (190 atoms): 12 s on 32 vCPUs (AMD EPYC)."]}